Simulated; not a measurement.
{"formula": "NaLi2CuBr4", "space_group": "I-42m", "property": "point defect", "of": {"defect": "interstitial Li"}, "method": {"name": "HSE06 supercell at one k-point, with the atoms held where r²SCAN+rVV10 left them after a search in PBEsol, and corrected for its size", "program": "VASP 6.6.1, with our DFT code for the band gap and the permittivities, and pydefect 0.10.1 for the correction"}, "notes": ["Charges from +1 to −1 were calculated, in a supercell of 48 atoms whose images lie 11.1 Å apart. There, at one mean-value k-point, away from Γ, VASP relaxed six defect structures with PBEsol, and then, with r²SCAN+rVV10, the best at each charge that the defect held. A relaxation stops, often at its first step in the second functional, once it is predicted to gain under 4 meV more in the first or 8 meV in the second, and that gain is counted. One that runs out of steps may have up to 50 meV left. The size correction (after Kumagai and Oba) uses a static permittivity of 4.7.", "Only its likeliest places were calculated, so a lower one may have been missed. Only the nearest neighbours are listed, so longer bonds may be left out.", "The remaining notes are on the crystal's structure and ground state.", "r²SCAN binds monovalent Cu in halides too weakly against divalent Cu and the metal, by 0.3 to 0.5 eV for each Cu atom in our tests against measurement. So it makes the real CuCl, CuBr and CuI unstable, and halides with less Cu too stable.", "r²SCAN+rVV10 puts Cu's and Ag's filled d levels too high, so such a compound's gap is typically 1 to 2 eV too narrow, and can close."], "caution": "Some of these results are doubtful; see the notes after them.", "values": {"host_band_gap_eV": 4.03, "stable_charges": [1, 0], "further_charges_may_be_stable": true, "transition_levels": [{"charges": "+1/0", "above_valence_band_eV": null, "below_conduction_band_eV": null}]}, "structure": {"cell": {"a": 6.039, "c": 11.353}, "sites": [["Na", "2a", 0, 0, 0], ["Li", "4d", 0, 0.5, 0.25], ["Cu", "2b", 0, 0, 0.5], ["Br", "8i", 0.2263, 0.2263, 0.3675]], "relaxed_in": "r²SCAN+rVV10", "starting_structure": "a calculated one from the Alexandria database"}, "ground_state": {"method": "r²SCAN+rVV10", "program": "our DFT code", "energy_above_hull_meV_per_atom": 66, "magnetic_order": "none"}, "notes_on_the_results": {"notes": ["VASP then ran HSE06 on two of the defect's structures and on the perfect cell, with the atoms held. Those are the states that were stable in r²SCAN or might become so, and the hybrid hasn't tested any other charge. The valence-band top is the perfect cell's highest level, moved by r²SCAN's step from its k-point to the true top, and the gap of 4.0 eV is HSE06's by our DFT code.", "As the Fermi level rises through the gap, the defect's charge goes from +1 to 0. (+1/0) isn't settled: at a charge of 0, the study in r²SCAN, with self-interaction taken out, traps its electron, and the hybrid binds it less than that study does, and by under 0.6 eV if at all, on a structure from that study. It isn't known whether the defect can turn negative.", "Counting from the valence-band top, the study from r²SCAN+rVV10's energies, in the same gap, has (+1/0) at 3.06 eV. That study's energy at a charge of 0 isn't plain r²SCAN's, whose self-interaction tends to spread a carrier. The trapped electron's energy is taken from its orbital, as calculated in the same structure without that carrier. Not all of that study's levels are settled.", "At a charge of +1, it has 4 Br at 2.49 Å and 2 Cu at 2.92 to 3.00 Å.", "With self-interaction taken out, the study in r²SCAN traps an electron 0.97 eV from the conduction-band bottom, at a charge of 0. Methods can differ by half an eV or more on such a carrier, even on one structure.", "These further numbers aren't settled. A state at a charge of 0 isn't counted, since a carrier is bound less than in r²SCAN with its self-interaction taken out. If it is counted, then by HSE06's own states, at +1 and 0, (+1/0) lies 0.34 eV below the conduction-band bottom.", "No starting structure put a second electron into the first one's distortion, so a state with two may lie lower than any here, which would deepen its level or add one.", "HSE06 often makes so wide a gap too narrow, by a few tenths of an eV or, in the widest, by over 2 eV, so levels may lie further from one edge or both than is given, and one just inside the true gap may be missed."], "on_the_method": {"known_error": "This sort of defect wasn't checked systematically, but donors' levels deeper than 0.1 eV were 0.3 eV from measured ones on average, and anion vacancies' 0.5 eV."}}, "run_times": {"this_property": ["Our DFT code, r²SCAN single point, 2 runs (8 atoms): 10 s (75 k-points) and 13 s (200 k-points) on 4 vCPUs (Intel Xeon).", "Our DFT code, r²SCAN single point with band energies, 3 runs (8 atoms): from 11 s (75 k-points, bands at 3 k-points) to 16 s (75 k-points, bands at 49 k-points) on 4 vCPUs (Intel Xeon), summing to 40 s.", "Our DFT code, HSE06 single point (8 atoms, 75 k-points): 33 s on 16 vCPUs (Intel Xeon).", "Our DFT code, r²SCAN DFPT Γ-point phonons, permittivity and Born charges with their ground state (8 atoms, 75 k-points, further k-points of its own for the field's response): 25 s on 16 vCPUs (Intel Xeon).", "pydefect, finite-size charge corrections, 13 runs: 2 to 3 s each on 4 vCPUs (Intel Xeon), summing to 27 s.", "Its runs, timed or not, include those on the perfect crystal, and the semilocal search for the defect's structures."]}}